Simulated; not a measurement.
{"material": "amorphous Si₆₂Al₃₁Ge₇ oxide", "family": "silicate glasses and oxynitrides", "design": {"base": "Si", "second": "Al", "second_percent": 31, "third": "Ge", "third_percent": 7, "fourth": null, "fourth_percent": 0, "nitrogen": 0}, "nominal_atomic_percent": {"Al": 10.9, "Ge": 2.46, "O": 64.85, "Si": 21.79}, "method": "The learned potential PET-MAD-S 1.6 cooled 6 melts of about 99 atoms (starting temperature 3900 to 4500 K) at 85 to 98 K/ps, with its pressure corrected to DFT's, to 45% of their starting temperature, and then to 300 K in a few ps. r²SCAN+rVV10 then relaxed each glass's atoms and volume at 0 K. Springs kept the hot anions from pairing. So fast a quench leaves more disorder than a real glass has, and the composition may really crystallise or unmix. VASP then calculated the cells in r²SCAN+rVV10 at one k-point, without spin. A cell counts as relaxed if no force is over 0.15 eV/Å. A learned potential proposes how the ions follow a strain or a field, and directions in which it slides are pinned. That can leave one cell's modulus a fifth too high. The moduli are Voigt's averages, an upper bound. Neighbours are counted within 1.32 times the cation's usual distance to its three nearest anions, and their means are over the cations. The mean bond length averages each kind of bond's median. The formation energy is from the elements' crystals and molecules, whose runs had their own cutoff and k-meshes, with no correction. The electrons' responses are plain r²SCAN's. The spectrum is VASP's, of independent electrons on a 2×2×2 mesh, with the empty bands raised by HSE06's shift. Tauc's line is fitted where α is 30,000 to 200,000 per cm, and no gap is given where it ends well below the cells' lowest transitions. The index is at 633 nm, from ε∞ in a finite field, with that spectrum's dispersion.", "check_against_measurements": {"summary": "Against measurements on dense films and bulk glasses of oxides and oxynitrides, this method's mean error, and its root-mean-square error in a change, were: density 1% low and 5% (45 cases); Young's modulus 18% low and 21% (29 cases); index 1% high and 3% (34 cases); dielectric constant κ 3% low and 37% (76 cases); Tauc gap 13% low and 23% (31 cases, and 1 with no value). Over amorphous materials of all sorts, they were 1% high and 2% for 50 bond lengths, and 1% high and 13% for 53 coordination numbers. No formation energy or thermal conductivity was compared.", "properties": {"density": {"bar": "met", "least_change_taken_as_resolved": "12%"}, "Young's modulus": {"bar": "missed, with an error in a change of 21% (23% among films), against a bar of 11% and 64% for predicting no change", "least_change_taken_as_resolved": "26%"}, "refractive index": {"bar": "missed, with an error in a change of 4.1% among films, against a bar of 3.5% and 19% for predicting no change", "least_change_taken_as_resolved": "7%"}, "dielectric constant κ": {"bar": "missed, with an error in a change of 37% (45% among films), against a bar of 15% and 90% for predicting no change", "least_change_taken_as_resolved": "45%"}, "Tauc gap": {"bar": "missed, with an error in a change of 23%, against a bar of 9% and 39% for predicting no change", "least_change_taken_as_resolved": "26%"}, "mean bond length": {"bar": "missed, with an error in a change of 2.7% among films, against a bar of 2% and 22% for predicting no change", "least_change_taken_as_resolved": "4%"}, "mean coordination number": {"bar": "missed, with an error in a change of 13% (15% among films), against a bar of 10% and 69% for predicting no change", "least_change_taken_as_resolved": "17%"}}}, "density_g_per_cm3": {"mean": 2.547, "standard_error": 0.031, "cells": 6}, "youngs_modulus_gpa": {"mean": 75.408, "standard_error": 3.009, "cells": 6}, "refractive_index": {"mean": 1.531, "standard_error": 0.008, "cells": 3}, "static_dielectric_constant": {"mean": 5.003, "standard_error": 0.146, "cells": 3}, "tauc_gap_ev": {"mean": 5.502, "standard_error": 0.068, "cells": 3}, "mean_coordination": {"mean": 4.048, "standard_error": 0.022, "cells": 6}, "mean_bond_length_angstrom": {"mean": 1.674, "standard_error": 0.004, "cells": 6}, "formation_energy_ev_per_atom": {"mean": -2.898, "standard_error": 0.01, "cells": 6}, "reuss_lower_bound_on_youngs_modulus_gpa": 63.763, "neighbours": {"Al": {"O": {"number": 4.141, "median_distance_angstrom": 1.761}}, "Ge": {"O": {"number": 4.067, "median_distance_angstrom": 1.774}}, "O": {"Al": {"number": 0.687, "median_distance_angstrom": 1.761}, "Ge": {"number": 0.158, "median_distance_angstrom": 1.774}, "Si": {"number": 1.347, "median_distance_angstrom": 1.618}}, "Si": {"O": {"number": 4.0, "median_distance_angstrom": 1.618}}}, "spectrum": {"note": "Near and below the gap it includes the defect states that so fast a quench leaves.", "photon_energy_ev": [4.5, 5.0, 5.5, 6.0, 6.5, 7.0, 7.5, 8.0, 8.5], "epsilon_2": [0.005, 0.01, 0.023, 0.04, 0.109, 0.186, 0.361, 0.368, 0.468]}, "notes_on_the_results": {"remarks": ["Cell 4 gave no response to a field. Its gap in r²SCAN is under 0.25 eV, which is too narrow for a finite field.", "HSE06's highest filled and lowest empty levels at Γ, which may be a defect's, lie 5.62, 3.93, 5.12, 0.11 eV apart in the cells. It puts the six levels on each side of the gap 1.16 eV further apart, on average, than r²SCAN does.", "Tauc's line is fitted to the cells' mean r²SCAN spectrum of independent electrons, raised by that much, where α is 30,000 to 200,000 cm⁻¹. α first reaches 10,000 cm⁻¹ at 6.20 eV and 100,000 cm⁻¹ at 8.20 eV, in the mean spectrum without one cell whose r²SCAN gap is under 1 eV and under half of the widest cell's.", "The cells' own indices are 1.545, 1.517, 1.532, and those cells' mean density is 2.559 g/cm³."]}, "run_times": ["melt and quench on the learned potential PET-MAD-S 1.6 (with VASP's single points, to correct its pressure), 6 runs (97 to 102 atoms): 5,372 to 6,376 s each on 4 vCPUs (AMD EPYC, Intel Xeon).", "r²SCAN+rVV10 relaxation in VASP, 6 runs (97 to 102 atoms): 590 to 19,407 s each on 16 vCPUs (AMD EPYC).", "r²SCAN response to a field in VASP, 3 runs (97 to 102 atoms): 1,155 to 2,266 s each on 16 vCPUs (AMD EPYC).", "r²SCAN response to a field in VASP (again, by damped steps, as the Born charges had missed their sum rule), 2 runs (97 to 100 atoms): 2,199 to 2,574 s each on 16 vCPUs (AMD EPYC, Intel Xeon).", "r²SCAN+rVV10 force constants in VASP, 3 runs (97 to 102 atoms): 970 to 1,954 s each on 16 vCPUs (AMD EPYC, Intel Xeon).", "r²SCAN+rVV10 elastic constants in VASP, 6 runs (97 to 102 atoms): 1,712 to 18,947 s each on 16 vCPUs (AMD EPYC, Intel Xeon).", "HSE06 levels in VASP, 4 runs (97 to 102 atoms): 155 to 1,957 s each on 16 vCPUs (AMD EPYC).", "r²SCAN optical spectrum in VASP, 4 runs (97 to 102 atoms): 592 to 1,359 s each on 16 vCPUs (AMD EPYC).", "r²SCAN response to a field in VASP, with no result: 562 s on 16 vCPUs (AMD EPYC)."]}